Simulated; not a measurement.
{"formula": "Ga7BN8", "space_group": "Cm", "property": "vacancy", "of": {"defect": "B vacancy", "charge": 0}, "method": {"name": "r²SCAN supercell, relaxed in a fixed cell", "program": "dft", "known_error": "In 25 pure metals the vacancy's energy was 0.3 eV from the measured one on average and up to 1.1 eV off, and five vacancies other than O's in compounds with a gap were 0.2 to 1.1 eV too low; no alloy or metallic compound was checked, and of magnetic compounds only two oxides, whose O vacancies were 0.3 and 0.9 eV too high."}, "notes": ["It is in a supercell of 96 atoms that repeats every 10.1 Å.", "In the compound the chemical potential of B is at most its element's, and wherever it is lower, the vacancy costs less by as much.", "Only the neutral defect was calculated, though in a crystal with a gap a charged one may cost less.", "The remaining notes are on the crystal's structure and ground state.", "The gap in r²SCAN is typically 20 to 30% too narrow, by our tests."], "caution": "Some of these results are doubtful; see the notes after them.", "values": {"formation_energy_with_its_atom_put_in_its_element_eV": 6.32, "the_same_with_no_atom_moved_eV": 9.1, "element_as": "α-rhombohedral B (space group R-3m)", "change_of_net_moment_muB": 3.0}, "structure": {"cell": {"a": 10.127, "b": 6.215, "c": 7.377, "beta": 133.1}, "sites": [["Ga", "2a", 0, 0, 0], ["Ga", "2a", 0.0972, 0, 0.6761], ["Ga", "2a", 0.5184, 0, 0.0025], ["Ga", "4b", 0.2661, 0.2506, 0.5136], ["Ga", "4b", 0.3446, 0.2446, 0.1737], ["B", "2a", 0.5934, 0, 0.6744], ["N", "2a", 0.3287, 0, 0.0038], ["N", "2a", 0.4301, 0, 0.6711], ["N", "2a", 0.792, 0, 0.9683], ["N", "2a", 0.9101, 0, 0.6752], ["N", "4b", 0.0777, 0.2775, 0.5267], ["N", "4b", 0.1548, 0.2452, 0.1754]], "relaxed_in": "r²SCAN", "starting_structure": "an ordered model of a disordered alloy, made by putting other elements into a structure from the Materials Project or the Crystallography Open Database and relaxing it with the learned potential PET-OMat"}, "ground_state": {"method": "r²SCAN", "program": "dft", "energy_above_hull_meV_per_atom": 136, "magnetic_order": "none"}, "notes_on_the_results": {"notes": ["Relaxing moves the nearest atoms: 4 N by 0.47 to 0.58 Å outwards. The distances that shorten by 0.4 Å or more, to under 3.6 Å, are 1 Ga–N from 3.40 to 2.94 Å, 7 Ga–N from 3.84 to 3.33 Å, 2 Ga–N from 3.91 to 3.46 Å and 2 N–N from 3.47 to 3.07 Å.", "The crystal's gap in r²SCAN is 2.54 eV, and the vacancy leaves 3.0 empty states in it, about 0.6 eV above the valence band.", "Many real oxides, nitrides and halides trap a hole on one or two anions beside a cation's vacancy, and a functional without exact exchange tends to spread it. So such a vacancy's empty levels may lie much deeper in the gap, and nothing here shows that it is a shallow acceptor.", "A learned potential (PET-OMat) gave DFT its first guess, and found no other low minimum by pushing the atoms around this vacancy. From the undistorted crystal, DFT reached the same energy. Four further starting structures for DFT had a new bond between two of the vacancy's anions. Those gave no clearly lower form. Also relaxed: the same site from a starting structure with bonded anions, 1.96 eV higher (its largest move is N's 0.86 Å, its shortest new contact is N–N at 1.37 Å and its highest filled level lies about 0.8 eV above the valence band); the same site from a starting structure with bonded anions, 2.33 eV higher (its largest move is N's 1.03 Å, its shortest new contact is N–N at 1.43 Å and its highest filled level lies about 0.4 eV above the valence band); the same site from a starting structure with bonded anions, 2.60 eV higher (its largest move is N's 0.82 Å, its shortest new contact is N–N at 1.37 Å and its highest filled level lies about 0.9 eV above the valence band)."]}, "run_times": {"this_property": ["The learned potential PET-OMat, relaxations of a supercell with a vacancy (95 atoms, 1 defect position): 58 s on 16 vCPUs (AMD EPYC).", "r²SCAN relaxation in a fixed cell, 13 runs (6 k-points): from 34 s (95 atoms, 4 steps) to 99 s (95 atoms, spin-polarised, 5 steps) on 16 vCPUs, summing to 15 min.", "r²SCAN single point, 20 runs (95 atoms, spin-polarised): from 40 s (6 k-points) to 2.5 min (3×3×3 k-mesh) on 16 vCPUs, summing to 18 min.", "r²SCAN single point, 2 runs (16 atoms): 13 s (36 k-points) and 29 s (162 k-points) on 4 vCPUs (AMD EPYC).", "Together these used 9.2 vCPU-hours.", "Its runs, timed or not, include those on the perfect crystal, but not any shared ones behind its element's energy."]}}